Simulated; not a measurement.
{"formula": "Tb2Mo3Si4", "space_group": "P2_1/c", "property": "plasma frequency and Fermi velocity", "method": {"name": "r²SCAN", "program": "Our DFT code and BoltzTraP2 26.3.1", "known_error": "In our tests on 28 metals, its plasma frequencies missed the measured ones by 13% in the median and were mostly too high, most of all in the magnets Fe and FeSn, at 1.7 and 2.6 times the measured."}, "notes": ["BoltzTraP2 interpolated the bands from 3893 irreducible k-points. The sums over the Fermi surface are at 300 K, without spin–orbit coupling. The plasma frequency is Drude's, unscreened. All electrons are taken to have one mean free path λ, which isn't calculated. Correlations that make electrons heavier are left out.", "The remaining notes are on the crystal's structure and ground state.", "Tb is calculated as trivalent, with its 4f electrons held in the core, so their moment and levels are left out. Its PAW file is pslibrary's, regenerated with an added f projector that was set by agreement with VASP."], "values": {"plasma_frequency_eV": 1.55, "rms_fermi_velocity_1e5_m_per_s": 2.23, "resistivity_times_mean_free_path_1e-16_ohm_m2": 50.7, "lowest_plasma_frequency_eV": 1.44, "highest_plasma_frequency_eV": 1.65, "resistivity_times_mean_free_path_along_best_axis_1e-16_ohm_m2": 45.8, "resistivity_times_mean_free_path_along_worst_axis_1e-16_ohm_m2": 57.5}, "structure": {"cell": {"a": 6.855, "b": 6.917, "c": 6.747, "beta": 108.9}, "sites": [["Tb", "4e", 0.3091, 0.1695, 0.4376], ["Mo", "2a", 0, 0, 0], ["Mo", "4e", 0.2491, 0.6625, 0.2512], ["Si", "4e", 0.0057, 0.6313, 0.8726], ["Si", "4e", 0.4093, 0.5457, 0.6304]], "relaxed_in": "r²SCAN", "starting_structure": "a calculated one from the Materials Project"}, "ground_state": {"method": "r²SCAN", "program": "our DFT code", "energy_above_hull_meV_per_atom": 0, "magnetic_order_without_4f_moments": "none"}, "notes_on_the_results": {"notes": ["The plasma frequency is 1.65 eV along b, 1.56 at 19° from the normal to the ab plane and 1.44 at 19° from a, with a root mean square of 1.55. On their own k-mesh, these sums have 0.31 states per eV and atom at the Fermi level.", "The resistivity times λ is 45.8 × 10⁻¹⁶ Ω m² along b, 50.3 at 15° from [101] and 57.5 at 14° from [10−1], with a harmonic mean of 50.7."]}, "run_times": {"this_property": ["Our DFT code, r²SCAN single point with band energies, 13 runs (18 atoms, 150 k-points): from 15 s (bands at 75 k-points) to 84 s (bands at 973 k-points) on 16 vCPUs (AMD EPYC), summing to 8.9 min.", "BoltzTraP2, band interpolation and Boltzmann transport, 4 runs (18 atoms, 6 bands): from 3 s (536 irreducible k-points) to 10 s (1,469 irreducible k-points) on 4 vCPUs (Intel Xeon), summing to 25 s.", "BoltzTraP2, band interpolation and Boltzmann transport (18 atoms, 6 bands, 3,893 irreducible k-points): 35 s on 32 vCPUs (AMD EPYC).", "Together these used 2.7 vCPU-hours."]}}